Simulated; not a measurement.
{"formula": "YSc5Cu6", "space_group": "Immm", "property": "relaxed structure and formation energy", "method": {"name": "r²SCAN", "program": "dft", "known_error": "On alloys and other crystals with few anions or none in our tests, it missed measured formation enthalpies by 0.05 eV per atom and volumes by 1.5% on average. Its competing phases and elements may have used any of our builds. Put on one zero, their energies agreed within 0.13 meV per atom in nine of ten, but about one magnetic run in fifty ended in another state."}, "notes": ["A learned potential took the relaxation's first steps, and DFT finished it. No distortion of lower symmetry was looked for, except any that an order of spins or orbitals brings, so the crystal may be unstable against one.", "The hull is built from a list of measured and predicted phases of these elements, in the same method. Most of those were relaxed by a learned potential and then loosely by DFT, which in a few left the potential's cell as it was.", "In our tests the cohesive energies of 22 transition metals missed by 0.4 eV per atom on average, and a compound carries its elements' errors in proportion.", "The states at the Fermi level are averaged over about 0.1 eV.", "A label such as Sc1 counts that element's sites, in the structure's order.", "The formation energy is relative to hcp Y (ferromagnetic in r²SCAN, unlike the real metal; the moments lower that metal by about 40 meV per Y atom), hcp Sc (ferromagnetic in r²SCAN, unlike the real metal; the moments lower that metal by about 40 meV per Sc atom) and fcc Cu.", "Our list of phases has no other structure of this formula, so none was compared."], "values": {"formation_energy_eV_per_atom": -0.25, "energy_above_hull_meV_per_atom": 15, "cohesive_energy_eV_per_atom": 4.22, "band_gap_eV": 0.0, "states_at_fermi_level_per_eV_per_atom": 0.63, "unenhanced_sommerfeld_coefficient_mJ_per_K2_per_mol_of_atoms": 1.48, "density_g_per_cm3": 5.47, "volume_Å3_per_atom": 17.57, "magnetic_order": "none", "dimensions_of_bonding": 3, "is_polar": false, "nearest_neighbours_Å": {"Sc–Cu": 2.74, "Y–Cu": 2.94}, "neighbours": {"Y": "8 Cu (4 at 2.94 and 4 at 2.95 Å) and 6 Sc (4 at 3.26 and 2 at 3.28 Å)", "Sc1": "8 Cu (4 at 2.74 and 4 at 2.85 Å), 2 Y at 3.28 Å and 4 Sc at 3.29 Å", "Sc2": "8 Cu (2 at 2.76, 4 at 2.79 and 2 at 2.81 Å) and 6 Sc (2 at 3.26, 2 at 3.28 and 2 at 3.29 Å)", "Sc3": "8 Cu (2 at 2.74, 4 at 2.89 and 2 at 2.93 Å), 2 Y at 3.26 Å and 4 Sc (2 at 3.26 and 2 at 3.28 Å)", "Cu1": "6 Sc (2 at 2.74, 2 at 2.76 and 2 at 2.93 Å), 5 Cu (1 at 2.94 and 4 at 3.33 Å) and 2 Y at 2.94 Å", "Cu2": "7 Sc at 2.74 to 2.89 Å, 1 Y at 2.95 Å and 5 Cu (1 at 3.12, 2 at 3.17 and 2 at 3.33 Å)"}, "lowest_mixture_of_other_formulas": [{"formula": "ScCu", "space_group": "Pm-3m", "share_of_atoms": 0.833, "formation_energy_eV_per_atom": -0.27, "structure_is_from": "the Materials Project"}, {"formula": "YCu", "space_group": "Pnma", "share_of_atoms": 0.167, "formation_energy_eV_per_atom": -0.242, "structure_is_from": "the Materials Project"}], "energy_above_that_mixture_meV_per_atom": 15}, "structure": {"cell": {"a": 4.625, "b": 6.569, "c": 13.882}, "sites": [["Y", "2a", 0, 0, 0], ["Sc", "2d", 0.5, 0, 0.5], ["Sc", "4i", 0, 0, 0.3314], ["Sc", "4j", 0.5, 0, 0.1657], ["Cu", "4h", 0, 0.2236, 0.5], ["Cu", "8l", 0, 0.2628, 0.1721]], "relaxed_in": "r²SCAN", "before_relaxation": {"source": "a calculated one from the Alexandria database", "space_group": "Immm", "cell": {"a": 4.672, "b": 6.551, "c": 14.058}, "sites": [["Y", "2a", 0, 0, 0], ["Sc", "2d", 0.5, 0, 0.5], ["Sc", "4i", 0, 0, 0.3319], ["Sc", "4j", 0.5, 0, 0.1663], ["Cu", "4h", 0, 0.2269, 0.5], ["Cu", "8l", 0, 0.2601, 0.1721]]}}, "notes_on_the_results": {"notes": ["The relaxed crystal is itself among the listed phases, one from Alexandria.", "No lower state came from starting with parallel or opposed spins."]}, "run_times": {"relaxation_and_ground_state": ["The learned potential PET-MAD, first guess at the structure, which DFT may not use (12 atoms): 9 s on 4 vCPUs (AMD EPYC).", "r²SCAN single point, 10 runs (12 atoms): from 11 s (144 k-points, light settings) to 38 s (144 k-points, spin-polarised, light settings) on 4 vCPUs (AMD EPYC), summing to 4.0 min.", "r²SCAN single point (12 atoms, 432 k-points): 11 s on 16 vCPUs (AMD EPYC).", "r²SCAN relaxation (12 atoms, 200 k-points, 5 steps): 14 s on 16 vCPUs (AMD EPYC).", "r²SCAN single point with band energies (12 atoms, 192 k-points, bands at 175 k-points): 14 s on 16 vCPUs (AMD EPYC).", "Together these used 27 vCPU-minutes."]}}